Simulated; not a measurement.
{"formula": "AlPSe3S", "space_group": "P1", "property": "Pockels effect", "method": {"name": "r²SCAN perturbation theory for χ⁽²⁾, the Raman tensors and the Born charges, and r²SCAN+rVV10 finite displacements for the vibrations at Γ, in a clamped cell at 0 K and at low optical frequency", "program": "The DFT code, with our own scripts for combining those by Veithen, Gonze and Ghosez's formula", "known_error": "In our tests on ten bulk crystals with gaps over 1.5 eV in r²SCAN, a main entry was typically 16% from the measured one and 0.6 to 1.3 times it, but three or four times off against films of AlN and GaN, and other entries were rougher."}, "notes": ["r is in Voigt's notation, with x along a, y along b and z normal to both. Symmetry gives the entries that aren't listed, and all change sign in the inverted crystal.", "Each largest value is over all polarisations of the light and directions of the field. The field's sense, which isn't given, is the one that makes r positive, and its parts' signs follow that.", "A field E changes the refractive index n by −n³rE/2.", "The electrons' and the ions' parts are given for the six largest entries only.", "The remaining notes are on the crystal's structure and ground state.", "The gap in r²SCAN+rVV10 is typically 20 to 30% too narrow, by our tests."], "structure": {"cell": {"a": 5.7, "b": 5.774, "c": 6.051, "alpha": 61.62, "beta": 62.75, "gamma": 89.98}, "sites": [["Al", "1a", 0, 0, 0], ["P", "1a", 0.7588, 0.2481, 0.5092], ["Se", "1a", 0.1212, 0.1493, 0.2516], ["Se", "1a", 0.4078, 0.8826, 0.7619], ["Se", "1a", 0.6384, 0.5944, 0.2527], ["S", "1a", 0.8559, 0.345, 0.7494]], "relaxed_in": "r²SCAN+rVV10", "starting_structure": "a calculated one from the Open Quantum Materials Database"}, "values": {"largest_r_pm_per_V": 7.06, "largest_n3r_pm_per_V": 101, "largest_n3r_over_the_permittivity_along_the_field_pm_per_V": 12.7, "of_the_largest_r": {"light_polarised": "at θ = 53° from z and φ = −29° from x", "field": "at θ = 63° from z and φ = −34° from x", "electrons_part_pm_per_V": 4.8, "ions_part_pm_per_V": 2.27, "clamped_permittivity_along_the_field": 8.02, "vibrations_that_give_most": [{"frequency_cm-1": 67, "part_pm_per_V": 1.26, "kinetic_energy": "91% on Se"}, {"frequency_cm-1": 80, "part_pm_per_V": 0.87, "kinetic_energy": "82% on Se and 15% on S"}, {"frequency_cm-1": 268, "part_pm_per_V": -0.47, "kinetic_energy": "53% on Se, 28% on S and 16% on P"}]}, "r_pm_per_V": {"r52": -4.51, "r41": -4.34, "r63": -3.98, "r51": 1.98, "r11": 1.55, "r22": 1.47, "r42": -1.37, "r13": 1.3, "r31": 1.2, "r23": -1.04, "r53": 0.96, "r12": -0.81, "r61": -0.57, "r43": 0.51, "r62": 0.5, "r21": 0.23, "r32": 0.22, "r33": 0.01}, "electrons_parts_pm_per_V": {"r52": -3.39, "r41": -3.41, "r63": -3.51, "r51": 1.09, "r11": 0.87, "r22": 1.27}, "ions_parts_pm_per_V": {"r52": -1.12, "r41": -0.92, "r63": -0.47, "r51": 0.88, "r11": 0.68, "r22": 0.21}, "refractive_indices_for_light_polarised": {"at θ = 70° from z and φ = 67° from x": 2.367, "at θ = 77° from z and φ = 162° from x": 2.409, "at θ = 24° from z and φ = −76° from x": 2.445}}, "ground_state": {"method": "r²SCAN+rVV10", "program": "dft", "energy_above_hull_meV_per_atom": 10, "magnetic_order": "none"}, "notes_on_the_results": {"notes": ["The electrons' response keeps r²SCAN's own gap, which is about 1.7 eV on its k-mesh, though a mesh can miss the band edges. The cell is clamped, as above its acoustic resonances, so the part that a piezoelectric strain adds is left out.", "The product n³r is largest for about the same light and field as r.", "The ratio of n³r to the clamped permittivity along the field is largest for about the same light and field as r."]}, "run_times": {"this_property": ["r²SCAN DFPT Raman tensors and χ⁽²⁾ with their ground state (6 atoms, 4×4×4 k-mesh, 5×5×5 k-mesh for the density and further k-points of its own for the field's response): 3.9 min on 16 vCPUs (Intel Xeon).", "r²SCAN+rVV10 finite-difference Γ-point phonons with their ground state (6 atoms, 5×5×5 k-mesh): 57 s on 16 vCPUs (AMD EPYC).", "r²SCAN DFPT permittivity and Born charges with their ground state (6 atoms, 5×5×5 k-mesh, further k-points of its own for the field's response): 12 s on 16 vCPUs (AMD EPYC).", "Together these used 81 vCPU-minutes."]}}